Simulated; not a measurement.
{"title": "AsH₃(g) → AsH₂* + H*, at two bonded surface atoms (bare In and bare Sb) on InSb(110)", "sort": "dissociative adsorption", "process": "epitaxy on InSb from the vapour, or its doping, pretreatment or contamination", "equation": "AsH₃(g) → AsH₂* + H*", "surface": "InSb(110): unreconstructed, and the face of cleavage rather than the usual one of growth. It is clean. The site is two bonded surface atoms (In and Sb), which are bare. In the equation, * marks a group on the surface.", "molecules": ["arsine"], "series": [{"series": "dissociative adsorption, as the crystal changes (reaction: AsH₃(g) → AsH₂* + H*; face: (110); cover of the other sites: none; site: two bonded surface atoms)", "what_changes": "the crystal", "here": "InSb, at two bonded surface atoms (bare In and bare Sb)"}, {"series": "dissociative adsorption, as the reaction changes (crystal: InSb; face: (110); cover of the other sites: none; at two bonded surface atoms (bare In and bare Sb))", "what_changes": "the reaction", "here": "AsH₃(g) → AsH₂* + H*"}], "method": {"slab": "The slab has 5 atomic layers, and was built at the bulk's r²SCAN+rVV10 lattice constants. Its lowest layer is held, as is the underside's ending of H. The top's reconstruction and cover were chosen, and weren't tested against others. For this record DFT relaxed all but the 24 held atoms of the slab's 72 (In₃₀Sb₃₀H₁₂), in a periodic cell of 13.83 by 13.04 Å at 90° (1.80 nm²) that is 27.5 Å high.", "dft": "Plane-wave PAW DFT in our DFT code, with a cutoff of 510 eV (around which the plane waves fade out), a 2×2 mesh of k-points shifted from Γ by 0.5 and 0.5 of a step, Gaussian smearing of 0.02 eV and a dipole correction. Each gas is one molecule in a box, at the same cutoff. Structures were converged on r²SCAN+rVV10's own forces, to 0.03 eV/Å unless a doubt says otherwise, by our optimiser, in which a learned potential only chooses the next point. Each energy is then a single point with a search for lower electronic states, magnetic ones included. The values in HSE06-D3(BJ), rev-vdW-DF2, RPBE and ωB97M-V are such single points on r²SCAN+rVV10's structures, and not those methods' own minima or saddles. RPBE has no dispersion term, so can put a state that dispersion binds, as it does a large adsorbed molecule, far too high.", "search": "Paths were searched with the potential PET-MAD (PET-MAD-S 1.6, learned from r²SCAN without spin), with D3(BJ) added. From 2 choices of reacting atoms it relaxed 106 poses with the bonds half made, tried to climb from 16 of them to saddles, and drove the bonds from 10 other starts, and found 12 paths, repeats included. The choices were of these sorts: AsH₂ goes to the In atom and H to the Sb atom; AsH₂ goes to the Sb atom and H to the In atom. 4 of the lowest paths were then tried in DFT. The record gives one that runs downhill from the gas if there is one, and otherwise the lowest, preferring those without side reactions. Each saddle has a negative curvature in DFT, and was followed down on both sides. A lower path, or another reaction altogether, may exist. Any barrier between the gas and the path's start wasn't searched for in DFT.", "zero_point_terms": "They are harmonic, from the vibrations of 10 atoms at and around the reacting bonds, with all the others held. Each is for r²SCAN+rVV10's own states, and needn't suit a method whose value is between others.", "warnings": "The optimiser's points go through the program's interface for dynamics, which can warn of a trajectory's energy whenever the search jumps to an unrelated structure. A real change of electronic state at a given structure shows against its single point, and is then listed as a doubt."}, "known_errors": ["This sort of step missed our check against measurements. Against 3 measured activation energies of hydrides' and HCl's sticking on Si(001) and Ge(001), with zero-point terms added and the lowest of our mechanisms for each, r²SCAN+rVV10 was off by 0.33 eV on average (98% of their mean size), and too low in each. On the same structures the error was 0.26 eV (77%) in HSE06-D3(BJ), 0.21 eV (62%) in rev-vdW-DF2, 0.19 eV (57%) in RPBE. An apparent activation energy of sticking is only a rough measure of the saddle's energy from the gas.", "In 94 random steps of this kind, a second search with two to four times the tries found a path more than 0.1 eV lower, or one with no barrier, in 6, where barriers averaged 1.0 eV. Six slower ones hadn't ended, and neither search can find a mechanism that wasn't among its routes.", "On our structures, mostly of non-metals, VASP's single points repeated 133 of r²SCAN+rVV10's barriers to 0.008 eV on average (1% of their mean size), and 159 reaction energies to 0.012 eV (1%). A finer k-mesh moved such values by under 0.01 eV on average (under 1%), and by 0.17 eV at most.", "Energies are electronic ones, extrapolated to no smearing, with no zero-point, thermal or entropy terms and no spin–orbit coupling. They hold for this slab and coverage, and the slab's size wasn't varied for this case."], "reacting_bonds": {"site_and_mechanism": "AsH₂ goes to the In atom and H to the Sb atom", "bonds_to_form": ["As73–In8", "H74–Sb4"], "bonds_to_break": ["As73–H74"]}, "outcome": "One saddle was found on the path.", "values": [{"quantity": "barrier", "definition": "The energy of the saddle less that of the adsorbed complex. The path itself starts 0.24 eV above the latter, and no barrier between those two was calculated.", "eV": {"r²SCAN+rVV10": 1.2, "HSE06-D3(BJ)": 1.3, "rev-vdW-DF2": 1.09, "RPBE": 1.12, "ωB97M-V": 1.54}, "agreement": "The slab's 4 methods with dispersion span 0.45 eV, or 37% of r²SCAN+rVV10's value.", "zero_point_term_to_add_eV": {"r²SCAN+rVV10": -0.1}}, {"quantity": "saddle's energy from the gas", "definition": "The energy of the saddle less that of the reactants apart. It's negative where the saddle lies below the gas's level.", "eV": {"r²SCAN+rVV10": 0.66, "HSE06-D3(BJ)": 0.57, "rev-vdW-DF2": 0.66, "RPBE": 1.09, "ωB97M-V": 0.95}, "agreement": "The slab's 4 methods with dispersion agree on the sign, and span 0.38 eV, or 58% of r²SCAN+rVV10's value. RPBE, without dispersion, has the same sign as r²SCAN+rVV10.", "zero_point_term_to_add_eV": {"r²SCAN+rVV10": -0.06}}, {"quantity": "reverse barrier", "definition": "The energy of the saddle less that of the path's end.", "eV": {"r²SCAN+rVV10": 0.82, "HSE06-D3(BJ)": 0.88, "rev-vdW-DF2": 0.75, "RPBE": 0.75, "ωB97M-V": 1.18}, "agreement": "The slab's 4 methods with dispersion span 0.43 eV, or 52% of r²SCAN+rVV10's value.", "zero_point_term_to_add_eV": {"r²SCAN+rVV10": -0.05}}, {"quantity": "adsorption energy", "definition": "The energy of the adsorbed complex less that of the reactants apart. It's negative where the gas binds, before it reacts. Only places near the reacting sites were searched.", "eV": {"r²SCAN+rVV10": -0.55, "HSE06-D3(BJ)": -0.73, "rev-vdW-DF2": -0.43, "RPBE": -0.04, "ωB97M-V": -0.59}, "agreement": "The slab's 4 methods with dispersion agree on the sign, and span 0.30 eV, or 55% of r²SCAN+rVV10's value. RPBE, without dispersion, has the same sign as r²SCAN+rVV10.", "zero_point_term_to_add_eV": {"r²SCAN+rVV10": 0.04}}, {"quantity": "reaction energy", "definition": "The energy of the path's end less that of the reactants apart. It's negative where the step releases energy. The product is the minimum in which this path ends, and may not be the lowest.", "eV": {"r²SCAN+rVV10": -0.16, "HSE06-D3(BJ)": -0.31, "rev-vdW-DF2": -0.09, "RPBE": 0.34, "ωB97M-V": -0.23}, "agreement": "The slab's 4 methods with dispersion agree on the sign, and span 0.22 eV, or 138% of r²SCAN+rVV10's value. RPBE, without dispersion, has the opposite sign to r²SCAN+rVV10.", "zero_point_term_to_add_eV": {"r²SCAN+rVV10": -0.01}}, {"quantity": "reaction energy to the lowest product found", "definition": "The same equation's energy, to the lowest product of a separate search over sites and conformers, which a learned potential proposed and DFT relaxed. No path to that product was calculated. This case's series take this value. Its route or site, before it relaxed: AsH₂ goes to the In atom and H to the Sb atom. In it Sb4 is bonded to H74, In7, In16 and In8; In8 is bonded to As73, Sb5, Sb20 and Sb4; As73 is bonded to H75, H76 and In8; H74 is bonded to Sb4.", "eV": {"r²SCAN+rVV10": -0.46, "HSE06-D3(BJ)": -0.65, "rev-vdW-DF2": -0.35, "RPBE": 0.04, "ωB97M-V": -0.54}, "agreement": "The slab's 4 methods with dispersion agree on the sign, and span 0.30 eV, or 65% of r²SCAN+rVV10's value. RPBE, without dispersion, has the opposite sign to r²SCAN+rVV10."}], "rate_constants": {"about": "log₁₀ of rates in s⁻¹ over one saddle at one site, by harmonic transition-state theory. Each takes its method's energies, and r²SCAN+rVV10's quantum vibrations of the atoms that the zero-point terms cover, with those under 50 cm⁻¹ raised to that. The spread is that of the methods with dispersion. It isn't the whole error, since tunnelling, other paths, anharmonic motion and the other atoms' entropy are left out. None is given where a barrier is too low for the theory, or from a molecule that the method binds by under 3kT. They haven't been checked against measurements, and aren't rates of growth or etching.", "tables": [{"of": "From the gas over the saddle. It's for a free site and an ideal gas at 1 Torr, and holds while adsorbed molecules mostly desorb again. None is given where they would mostly fill the site.", "rates": [{"celsius": 300, "log10_per_second": {"r²SCAN+rVV10": -2.9, "HSE06-D3(BJ)": -2.2, "rev-vdW-DF2": -3.0, "RPBE": -6.7, "ωB97M-V": -5.5}, "spread_in_decades": 3.3}, {"celsius": 400, "log10_per_second": {"r²SCAN+rVV10": -2.0, "HSE06-D3(BJ)": -1.4, "rev-vdW-DF2": -2.1, "RPBE": -5.2, "ωB97M-V": -4.2}, "spread_in_decades": 2.8}, {"celsius": 500, "log10_per_second": {"r²SCAN+rVV10": -1.3, "HSE06-D3(BJ)": -0.8, "rev-vdW-DF2": -1.4, "RPBE": -4.1, "ωB97M-V": -3.3}, "spread_in_decades": 2.5}]}, {"of": "From the adsorbed complex over the saddle. The molecule can desorb instead, so this doesn't rank gases by how readily they react.", "rates": [{"celsius": 300, "log10_per_second": {"r²SCAN+rVV10": 2.3, "HSE06-D3(BJ)": 1.5, "rev-vdW-DF2": 3.3, "RPBE": null, "ωB97M-V": -0.6}, "spread_in_decades": 3.9}, {"celsius": 400, "log10_per_second": {"r²SCAN+rVV10": 3.8, "HSE06-D3(BJ)": 3.1, "rev-vdW-DF2": 4.7, "RPBE": null, "ωB97M-V": 1.3}, "spread_in_decades": 3.4}, {"celsius": 500, "log10_per_second": {"r²SCAN+rVV10": 4.9, "HSE06-D3(BJ)": 4.3, "rev-vdW-DF2": 5.6, "RPBE": null, "ωB97M-V": 2.7}, "spread_in_decades": 2.9}]}, {"of": "Backwards from the path's end over the saddle.", "rates": [{"celsius": 300, "log10_per_second": {"r²SCAN+rVV10": 5.8, "HSE06-D3(BJ)": 5.3, "rev-vdW-DF2": 6.4, "RPBE": 6.4, "ωB97M-V": 2.6}, "spread_in_decades": 3.8}, {"celsius": 400, "log10_per_second": {"r²SCAN+rVV10": 6.8, "HSE06-D3(BJ)": 6.4, "rev-vdW-DF2": 7.3, "RPBE": 7.3, "ωB97M-V": 4.1}, "spread_in_decades": 3.2}, {"celsius": 500, "log10_per_second": {"r²SCAN+rVV10": 7.6, "HSE06-D3(BJ)": 7.2, "rev-vdW-DF2": 8.0, "RPBE": 8.0, "ωB97M-V": 5.2}, "spread_in_decades": 2.8}]}]}, "states": {"about": "All of these are r²SCAN+rVV10's, unless a key names another method. An atom's number is its place in the cell, and a bonded neighbour is any atom within about 1.3 times the sum of the covalent radii, which at a saddle can be a mere contact. Energies count from the surface before the step, with any arriving gas far away. An imaginary wavenumber is from DFT's curvature along a direction that the optimiser's model gave, so its size is a lower limit. Stiff vibrations are the harmonic ones above 1300 cm⁻¹, of the atoms around the reacting bonds alone. A slab's gap and edges are those of the whole thin slab at its k-points, surface states and underside included, so they aren't the material's own. Those points omit Γ, so they can overstate even the slab's gap, and serve only to compare states. Where a molecule has no bound empty level, its LUMO is a state of its box. The dipole is the whole cell's, and is positive where its positive end is on top.", "in_order": [{"state": "the surface before the step", "is": "a minimum", "bonded_neighbours_Å": {"Sb4": "In7 2.81, In8 2.81, In16 2.84", "In8": "Sb20 2.80, Sb5 2.81, Sb4 2.81"}, "bader_charges_e": {"Sb4": -0.42, "In8": 0.47}, "gap_eV": {"r²SCAN+rVV10": 1.45, "HSE06-D3(BJ)": 1.76}, "band_edges_from_the_vacuum_eV": {"r²SCAN+rVV10": {"highest_filled": -5.04, "lowest_empty": -3.59}, "HSE06-D3(BJ)": {"highest_filled": -5.16, "lowest_empty": -3.4}}, "dipole_e_Å": 0.25}, {"state": "the arriving gas", "is": "a molecule of AsH₃", "lengths_Å": {"As73–H74": 1.52}, "stiff_vibrations_per_cm": [2189, 2204, 2204], "bonded_neighbours_Å": {"As73": "H76 1.52, H75 1.52, H74 1.52", "H74": "As73 1.52"}, "bader_charges_e": {"As73": 0.75, "H74": -0.25}, "homo_lumo_gap_eV": {"r²SCAN+rVV10": 6.79, "HSE06-D3(BJ)": 6.85}}, {"state": "the adsorbed complex", "is": "a minimum off the path, the lowest that was found with the gas whole, which may lie at another site", "energy_eV": -0.55, "lengths_Å": {"As73–H74": 1.51, "As73–In8": 2.89, "As73–Sb4": 4.23}, "stiff_vibrations_per_cm": [2206, 2232, 2240], "bonded_neighbours_Å": {"Sb4": "In7 2.80, In8 2.83, In16 2.83", "In8": "Sb20 2.81, Sb5 2.83, Sb4 2.83, As73 2.89", "As73": "H74 1.51, H75 1.51, H76 1.51, In8 2.89", "H74": "As73 1.51"}, "bader_charges_e": {"Sb4": -0.44, "In8": 0.52, "As73": 0.7, "H74": -0.2, "sum over the atoms from the gas": 0.08}, "gap_eV": {"r²SCAN+rVV10": 1.47, "HSE06-D3(BJ)": 1.78}, "dipole_e_Å": 0.54}, {"state": "the path's start", "is": "a minimum", "energy_eV": -0.31, "lengths_Å": {"As73–In8": 3.63, "H74–Sb4": 4.48, "As73–H74": 1.53}}, {"state": "the saddle", "is": "a saddle", "energy_eV": 0.66, "lengths_Å": {"As73–In8": 2.8, "H74–Sb4": 2.06, "As73–H74": 2.1}, "angles_deg": {"H74–As73–In8": 45, "As73–H74–Sb4": 166}, "imaginary_wavenumber_per_cm": 690, "stiff_vibrations_per_cm": [2159, 2179], "bonded_neighbours_Å": {"Sb4": "H74 2.06, In7 2.82, In16 2.85, In8 3.10", "In8": "H74 1.97, Sb20 2.78, Sb5 2.79, Sb4 3.10, As73 2.80", "As73": "H75 1.52, H76 1.52, In8 2.80", "H74": "In8 1.97, Sb4 2.06"}, "bader_charges_e": {"Sb4": -0.29, "In8": 0.58, "As73": 0.33, "H74": -0.2, "sum over the atoms from the gas": -0.35}, "gap_eV": {"r²SCAN+rVV10": 1.46, "HSE06-D3(BJ)": 1.77}, "dipole_e_Å": 0.23}, {"state": "the path's end", "is": "a minimum", "energy_eV": -0.16, "lengths_Å": {"As73–In8": 2.63, "H74–Sb4": 1.75, "As73–H74": 3.77}, "stiff_vibrations_per_cm": [1716, 2147, 2169], "bonded_neighbours_Å": {"Sb4": "H74 1.75, In7 2.82, In16 2.85, In8 3.48", "In8": "As73 2.63, Sb5 2.80, Sb20 2.81, Sb4 3.48", "As73": "H75 1.52, H76 1.52, In8 2.63", "H74": "Sb4 1.75"}, "bader_charges_e": {"Sb4": 0.01, "In8": 0.62, "As73": 0.27, "H74": -0.37, "sum over the atoms from the gas": -0.61}, "gap_eV": {"r²SCAN+rVV10": 1.48, "HSE06-D3(BJ)": 1.8}, "dipole_e_Å": 0.2, "other_bonds_since_the_reactants": "Sb4–In8 parted"}]}, "structures": {"about": "Positions in Å of the reacting groups and the atoms that hold them, with the vacuum along +z. The slab is periodic in its plane, so two bonded atoms may be printed a cell apart. The minima and saddles are r²SCAN+rVV10's.", "the path's start": "Sb4 2.31 4.56 16.94; Sb5 6.91 4.54 16.92; In7 0.00 5.93 16.11; In8 4.61 5.96 16.13; In16 2.30 3.21 14.44; Sb20 4.61 8.06 14.28; As73 5.65 7.89 19.01; H74 5.18 7.95 17.56; H75 4.60 8.91 19.42; H76 4.72 6.73 19.33", "the saddle": "Sb4 2.32 4.52 16.94; Sb5 6.93 4.49 16.96; In7 -0.01 5.88 16.13; In8 4.83 6.20 16.27; In16 2.36 3.24 14.39; Sb20 4.58 8.07 14.23; As73 4.36 7.73 18.57; H74 3.32 6.23 17.53; H75 2.87 7.99 18.58; H76 4.24 6.59 19.58", "the path's end": "Sb4 2.28 4.63 16.81; Sb5 6.91 4.55 16.96; In7 -0.13 5.91 16.09; In8 5.10 6.67 16.66; In16 2.26 3.15 14.38; Sb20 4.66 8.08 14.27; As73 4.35 7.99 18.80; H74 3.14 5.88 15.92; H75 2.90 7.79 18.41; H76 4.36 6.69 19.60"}, "run_times": ["relaxations with the learned potential PET-MAD and D3(BJ) (72 atoms): 26 s on 8 vCPUs (AMD EPYC).", "search for the step's paths with the learned potential PET-MAD and D3(BJ) (76 atoms): 1,138 s on 16 vCPUs (Intel Xeon).", "r²SCAN+rVV10 relaxation in our DFT code, with the learned potential PET-MAD choosing the steps, 7 runs (72 to 76 atoms): 83 to 266 s each on 16 vCPUs (AMD EPYC, Intel Xeon).", "r²SCAN+rVV10 single point in our DFT code, with a search for lower electronic states, 10 runs (72 to 76 atoms): 120 to 288 s each on 16 vCPUs (AMD EPYC, AMD EPYC 9755, Intel Xeon).", "r²SCAN+rVV10 relaxation of a molecule in our DFT code, with the learned potential PET-MAD choosing the steps (4 atoms): 14 s on 8 vCPUs (AMD EPYC).", "r²SCAN+rVV10 single point of a molecule in our DFT code, with a search for lower electronic states (4 atoms): 15 s on 8 vCPUs (AMD EPYC).", "r²SCAN+rVV10 search for saddles and their ends in our DFT code, with the learned potential PET-MAD choosing the steps (76 atoms): 1,195 s on 16 vCPUs (AMD EPYC).", "rev-vdW-DF2 single point of a molecule in our DFT code, with a search for lower electronic states (4 atoms): 11 s on 8 vCPUs (AMD EPYC).", "RPBE single point of a molecule in our DFT code, with a search for lower electronic states (4 atoms): 7 s on 8 vCPUs (AMD EPYC).", "HSE06-D3(BJ) single point of a molecule in our DFT code, with a search for lower electronic states (4 atoms): 12 s on 8 vCPUs (AMD EPYC).", "ωB97M-V single point of a molecule in our DFT code, with a search for lower electronic states (4 atoms): 36 s on 8 vCPUs (AMD EPYC).", "rev-vdW-DF2 single point in our DFT code, with a search for lower electronic states, 2 runs (72 to 76 atoms): 175 to 177 s each on 16 vCPUs (AMD EPYC 9755, Intel Xeon).", "RPBE single point in our DFT code, with a search for lower electronic states, 2 runs (72 to 76 atoms): 141 to 258 s each on 16 vCPUs (AMD EPYC 9755, Intel Xeon).", "HSE06-D3(BJ) single point in our DFT code, with a search for lower electronic states, 2 runs (72 to 76 atoms): 28 s each on one H100.", "ωB97M-V single point in our DFT code, with a search for lower electronic states, 2 runs (72 to 76 atoms): 90 to 93 s each on one H100.", "rev-vdW-DF2 single points on 3 structures in our DFT code, with a search for lower electronic states (76 atoms): 661 s on 16 vCPUs (Intel Xeon Platinum 8488C).", "RPBE single points on 3 structures in our DFT code, with a search for lower electronic states (76 atoms): 280 s on 16 vCPUs (AMD EPYC).", "HSE06-D3(BJ) single points on 3 structures in our DFT code, with a search for lower electronic states (76 atoms): 83 s on one H100.", "ωB97M-V single points on 3 structures in our DFT code, with a search for lower electronic states (76 atoms): 274 s on one H100.", "r²SCAN+rVV10 force constants by finite differences in our DFT code, 4 runs (72 to 76 atoms): 1,017 to 2,278 s each on 16 vCPUs (AMD EPYC, AMD EPYC 9755, Intel Xeon, Intel Xeon 6975P-C).", "r²SCAN+rVV10 force constants by finite differences in our DFT code (4 atoms): 38 s on 8 vCPUs (AMD EPYC).", "search for the lowest product with the learned potential PET-MAD and D3(BJ) (76 atoms): 253 s on 16 vCPUs (AMD EPYC)."]}